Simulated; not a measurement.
{"material": "amorphous In₆₄Ga₂₁Sn₁₅ oxide", "family": "amorphous oxide semiconductors", "design": {"base": "In", "second": "Ga", "second_percent": 21, "third": "Sn", "third_percent": 15, "fourth": null, "fourth_percent": 0}, "nominal_atomic_percent": {"Ga": 8.16, "In": 24.85, "O": 61.17, "Sn": 5.83}, "method": "One cell of this glass, which learned potentials quenched from the melt and DFT then relaxed. One cell's values scatter about the glass's. Springs kept the hot anions from pairing. So fast a quench leaves more disorder than a real glass has, and the composition may really crystallise or unmix. VASP then calculated the cells in r²SCAN+rVV10 at one k-point, without spin. A cell counts as relaxed if no force is over 0.15 eV/Å. A learned potential proposes how the ions follow a strain or a field, and directions in which it slides are pinned. That can leave one cell's modulus a fifth too high. The moduli are Voigt's averages, an upper bound. Neighbours are counted within 1.32 times the cation's usual distance to its three nearest anions, and their means are over the cations. The mean bond length averages each kind of bond's median. The formation energy is from the elements' crystals and molecules, whose runs had their own cutoff and k-meshes, with no correction. The electrons' responses are plain r²SCAN's. ε∞ is from our DFT code, by perturbation theory on a 3×3×3 mesh, with the cells as VASP had relaxed them. The ions' part of κ is VASP's, with Born charges from a finite field at one k-point. The spectrum is VASP's, of independent electrons on a 3×3×3 mesh, with the empty bands raised by HSE06's shift. Tauc's line is fitted where α is 30,000 to 200,000 per cm, and no gap is given where it ends well below the cells' lowest transitions. The index is at 633 nm, from our DFT code's ε∞, with that spectrum's dispersion.", "check_against_measurements": {"summary": "Against measurements on dense films and bulk glasses of oxides and oxynitrides, this method's mean error, and its root-mean-square error in a change, were: density 1% low and 5% (45 cases); Young's modulus 18% low and 21% (29 cases); index 1% high and 3% (34 cases); dielectric constant κ 3% low and 37% (76 cases); Tauc gap 13% low and 23% (31 cases, and 1 with no value). Over amorphous materials of all sorts, they were 1% high and 2% for 50 bond lengths, and 1% high and 13% for 53 coordination numbers. No formation energy or thermal conductivity was compared. Those cases had ε∞ from VASP's finite field at one k-point, so the index and κ with our DFT code's ε∞ haven't been compared with measurements.", "properties": {"density": {"bar": "met", "least_change_taken_as_resolved": "12%"}, "Young's modulus": {"bar": "missed, with an error in a change of 21% (23% among films), against a bar of 11% and 64% for predicting no change", "least_change_taken_as_resolved": "26%"}, "refractive index": {"bar": "missed, with an error in a change of 4.1% among films, against a bar of 3.5% and 19% for predicting no change", "least_change_taken_as_resolved": "7%"}, "dielectric constant κ": {"bar": "missed, with an error in a change of 37% (45% among films), against a bar of 15% and 90% for predicting no change", "least_change_taken_as_resolved": "57%"}, "mean bond length": {"bar": "missed, with an error in a change of 2.7% among films, against a bar of 2% and 22% for predicting no change", "least_change_taken_as_resolved": "4%"}, "mean coordination number": {"bar": "missed, with an error in a change of 13% (15% among films), against a bar of 10% and 69% for predicting no change", "least_change_taken_as_resolved": "17%"}}}, "atoms_in_the_cell": {"Ga": 8, "In": 24, "O": 60, "Sn": 6}, "density_g_per_cm3": 6.421, "youngs_modulus_gpa": 98.428, "mean_coordination": 5.316, "mean_bond_length_angstrom": 2.086, "formation_energy_ev_per_atom": -1.797, "static_dielectric_constant": 13.81, "refractive_index": 2.122, "bulk_modulus_gpa": 91.61, "shear_modulus_gpa": 37.257, "electronic_dielectric_constant": 4.252, "hse06_gap_between_levels_at_gamma_ev": 2.297, "failures": [], "structure_from_the_learned_potential": {"cubic_cell_side_angstrom": 10.91, "positions_angstrom": {"Ga": [[3.419, 0.977, 3.901], [0.934, 0.348, 6.781], [10.131, 9.726, 9.532], [4.743, 10.373, 9.294], [3.102, 9.939, 1.201], [5.788, 4.087, 7.327], [8.789, 2.168, 8.505], [5.774, 2.698, 10.6]], "In": [[10.777, 4.431, 10.434], [3.216, 5.883, 6.447], [3.36, 1.983, 7.171], [5.19, 5.643, 1.898], [3.722, 4.623, 9.441], [0.496, 8.052, 7.182], [6.833, 0.778, 2.578], [2.599, 2.773, 1.107], [2.658, 6.308, 3.519], [9.449, 4.814, 6.723], [7.865, 8.032, 8.099], [10.534, 0.988, 1.417], [1.124, 3.302, 4.36], [3.698, 8.972, 6.777], [9.217, 4.07, 2.73], [5.995, 3.146, 4.551], [0.929, 9.691, 4.264], [8.31, 9.112, 4.842], [4.913, 8.822, 3.81], [1.657, 0.695, 9.628], [5.553, 7.8, 10.181], [7.417, 5.123, 10.549], [7.775, 8.565, 1.39], [6.51, 0.331, 6.668]], "O": [[3.232, 10.166, 3.102], [6.088, 0.602, 8.791], [2.679, 0.671, 0.554], [2.95, 5.0, 1.694], [3.354, 0.17, 8.322], [7.672, 2.427, 9.987], [3.601, 4.041, 7.5], [7.282, 4.164, 6.148], [0.267, 10.159, 2.444], [2.32, 2.218, 3.01], [6.382, 9.64, 2.498], [4.402, 9.481, 10.873], [4.896, 10.271, 5.56], [2.409, 1.451, 5.412], [7.868, 0.203, 4.458], [8.241, 1.693, 6.793], [10.667, 0.349, 5.365], [0.178, 4.981, 3.325], [0.17, 6.091, 6.131], [0.635, 2.623, 0.293], [1.732, 5.158, 9.849], [10.316, 2.213, 3.138], [8.32, 6.628, 6.564], [1.312, 1.823, 7.885], [9.077, 4.526, 0.706], [9.047, 0.359, 9.122], [4.077, 7.358, 2.379], [7.146, 9.283, 10.269], [7.725, 9.569, 6.794], [9.88, 8.1, 8.601], [5.37, 2.34, 6.469], [1.029, 7.635, 3.359], [2.626, 4.731, 4.833], [9.295, 7.97, 2.866], [3.871, 2.821, 10.4], [5.925, 1.089, 0.618], [8.599, 5.535, 4.161], [10.267, 8.484, 5.292], [9.623, 3.876, 8.623], [1.948, 8.493, 0.768], [5.121, 8.802, 8.312], [7.798, 2.661, 3.602], [5.656, 5.07, 3.891], [6.117, 4.055, 0.944], [2.45, 7.386, 7.654], [4.096, 6.351, 10.513], [5.338, 5.807, 6.67], [8.496, 0.397, 1.269], [1.84, 9.696, 6.061], [9.519, 8.727, 0.23], [5.105, 1.607, 3.526], [0.233, 10.691, 10.755], [0.309, 6.424, 0.783], [6.972, 6.568, 9.178], [6.689, 7.845, 4.488], [3.62, 7.568, 5.083], [0.603, 10.077, 8.229], [10.307, 3.24, 5.614], [6.68, 6.819, 0.947], [5.851, 4.084, 9.158]], "Sn": [[10.32, 6.642, 4.28], [6.856, 6.047, 5.279], [0.016, 8.335, 1.542], [7.47, 0.371, 10.388], [9.207, 1.676, 4.937], [2.258, 6.504, 0.402]]}}, "structure_relaxed_by_dft": {"cubic_cell_side_angstrom": 10.884, "positions_angstrom": {"Ga": [[3.404, 0.974, 3.898], [0.922, 0.346, 6.761], [10.116, 9.691, 9.516], [4.74, 10.358, 9.29], [3.092, 9.902, 1.203], [5.765, 4.074, 7.296], [8.775, 2.173, 8.479], [5.735, 2.676, 10.56]], "In": [[10.749, 4.431, 10.412], [3.186, 5.871, 6.438], [3.348, 1.978, 7.167], [5.176, 5.637, 1.878], [3.711, 4.621, 9.409], [0.503, 8.028, 7.174], [6.806, 0.779, 2.568], [2.592, 2.775, 1.101], [2.656, 6.274, 3.508], [9.435, 4.815, 6.71], [7.842, 8.022, 8.086], [10.515, 0.989, 1.423], [1.13, 3.28, 4.374], [3.692, 8.956, 6.782], [9.2, 4.057, 2.726], [5.971, 3.15, 4.531], [0.973, 9.658, 4.244], [8.326, 9.094, 4.834], [4.892, 8.799, 3.813], [1.654, 0.705, 9.617], [5.552, 7.771, 10.153], [7.404, 5.072, 10.504], [7.745, 8.544, 1.397], [6.488, 0.331, 6.643]], "O": [[3.193, 10.127, 3.113], [6.073, 0.632, 8.769], [2.682, 0.671, 0.564], [2.941, 4.981, 1.675], [3.345, 0.16, 8.302], [7.661, 2.44, 9.973], [3.582, 4.031, 7.472], [7.274, 4.159, 6.126], [0.244, 10.133, 2.451], [2.307, 2.212, 3.0], [6.335, 9.619, 2.481], [4.393, 9.433, 10.851], [4.869, 10.266, 5.542], [2.381, 1.454, 5.41], [7.839, 0.201, 4.442], [8.213, 1.692, 6.771], [10.626, 0.33, 5.342], [0.195, 4.961, 3.327], [0.208, 6.064, 6.119], [0.628, 2.617, 0.285], [1.721, 5.16, 9.809], [10.294, 2.207, 3.141], [8.319, 6.634, 6.537], [1.296, 1.825, 7.879], [9.058, 4.522, 0.714], [9.047, 0.367, 9.102], [4.061, 7.351, 2.364], [7.141, 9.267, 10.229], [7.726, 9.561, 6.78], [9.862, 8.054, 8.589], [5.346, 2.327, 6.443], [1.04, 7.613, 3.338], [2.651, 4.691, 4.821], [9.264, 7.959, 2.876], [3.828, 2.795, 10.331], [5.893, 1.066, 0.608], [8.587, 5.528, 4.147], [10.277, 8.459, 5.289], [9.585, 3.897, 8.619], [1.927, 8.474, 0.733], [5.143, 8.79, 8.285], [7.771, 2.657, 3.588], [5.652, 5.075, 3.864], [6.077, 4.035, 0.933], [2.455, 7.37, 7.674], [4.095, 6.335, 10.497], [5.317, 5.801, 6.639], [8.472, 0.402, 1.273], [1.849, 9.674, 6.055], [9.485, 8.694, 0.232], [5.082, 1.616, 3.498], [0.241, 10.661, 10.747], [0.301, 6.397, 0.8], [6.962, 6.531, 9.142], [6.674, 7.848, 4.492], [3.589, 7.554, 5.076], [0.609, 10.046, 8.216], [10.286, 3.229, 5.622], [6.677, 6.792, 0.938], [5.829, 4.067, 9.129]], "Sn": [[10.313, 6.623, 4.272], [6.845, 6.042, 5.262], [0.01, 8.317, 1.539], [7.463, 0.379, 10.362], [9.183, 1.672, 4.923], [2.247, 6.491, 0.394]]}}, "run_times": ["r²SCAN response to a field in our DFT code, 4 runs (98 to 103 atoms): 29 s each on one H100."]}